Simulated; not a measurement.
{"series": "Responses to fields and strains: GaN with 2n Ca on cation sites and n Nb on cation sites, in a cell of 48 formula units, stress-free", "what_changes": "the number n", "about": "These values are gathered from the members' own records, and the series may have further members that aren't given here. A pair of members is compared in the methods that have both. The methods disagree on it if two put it in opposite orders, each by more than any stated margin, and it's otherwise too close to tell if one is within that margin. Signs are counted likewise. A percentage is null where the mean size is within the margin. Agreement between methods doesn't show that they're right.", "quantities": [{"quantity": "the wurtzite phase's static permittivity along c", "methods_and_checks": ["DFT, for one domain at 0 K, from structures that the learned potential PET-MAD proposed. Each functional has its own relaxations. Against measurements, the static permittivity of stress-free cells in r²SCAN+rVV10 had errors of +0 to +1% (2 values) in GaN."], "members": [{"member": "n = 0 (Ga48N48)", "r²SCAN+rVV10": 10.54, "r²SCAN": 10.63, "PBEsol": 11.19, "LDA": 10.7, "HSE06": 10.28}, {"member": "n = 1 (Ga45Ca2NbN48)", "r²SCAN+rVV10": 11.23, "r²SCAN": 11.33, "PBEsol": 11.96, "LDA": 11.47, "HSE06": 10.95}, {"member": "n = 2 (Ga42Ca4Nb2N48)", "r²SCAN+rVV10": 11.61, "r²SCAN": 11.7, "PBEsol": 12.34, "LDA": 11.87, "HSE06": 11.3}, {"member": "n = 4 (Ga36Ca8Nb4N48)", "r²SCAN+rVV10": 12.83, "r²SCAN": 13.03, "PBEsol": 13.71, "LDA": 13.18, "HSE06": 12.7}, {"member": "n = 6 (Ga30Ca12Nb6N48)", "r²SCAN+rVV10": 15.22, "r²SCAN": 16.09, "PBEsol": 15.89, "LDA": 15.1, "HSE06": 14.24}, {"member": "n = 8 (Ga24Ca16Nb8N48)", "r²SCAN+rVV10": 15.24, "r²SCAN": 17.36, "PBEsol": 16.3, "LDA": 15.97, "HSE06": 16.03}], "agreement": {"margin": 0.05, "all methods": {"on_each_member's_sign": {"agree": 6, "disagree": 0}, "on_each_pair's_order": {"agree": 14, "disagree": 0, "too_close_to_tell": 1}}, "r²SCAN against r²SCAN+rVV10": {"on_each_member's_sign": {"agree": 6, "disagree": 0}, "on_each_pair's_order": {"agree": 14, "disagree": 0, "too_close_to_tell": 1}, "mean_difference": 0.578, "mean_absolute_difference_as_percent_of_the_mean_size": 4.5, "mean_absolute_difference_in_changes_between_members_as_percent_of_their_mean_size": 34.3}, "PBEsol against r²SCAN+rVV10": {"on_each_member's_sign": {"agree": 6, "disagree": 0}, "on_each_pair's_order": {"agree": 14, "disagree": 0, "too_close_to_tell": 1}, "mean_difference": 0.787, "mean_absolute_difference_as_percent_of_the_mean_size": 6.2, "mean_absolute_difference_in_changes_between_members_as_percent_of_their_mean_size": 7.3}, "LDA against r²SCAN+rVV10": {"on_each_member's_sign": {"agree": 6, "disagree": 0}, "on_each_pair's_order": {"agree": 14, "disagree": 0, "too_close_to_tell": 1}, "mean_difference": 0.27, "mean_absolute_difference_as_percent_of_the_mean_size": 2.4, "mean_absolute_difference_in_changes_between_members_as_percent_of_their_mean_size": 13.2}, "HSE06 against r²SCAN+rVV10": {"on_each_member's_sign": {"agree": 6, "disagree": 0}, "on_each_pair's_order": {"agree": 14, "disagree": 0, "too_close_to_tell": 1}, "mean_difference": -0.195, "mean_absolute_difference_as_percent_of_the_mean_size": 3.6, "mean_absolute_difference_in_changes_between_members_as_percent_of_their_mean_size": 25.6}}}, {"quantity": "the wurtzite phase's e33, in C/m²", "methods_and_checks": ["DFT, for one domain at 0 K, from structures that the learned potential PET-MAD proposed. Each functional has its own relaxations. This quantity wasn't checked against measurements in GaN."], "members": [{"member": "n = 0 (Ga48N48)", "r²SCAN+rVV10": 0.79, "r²SCAN": 0.73, "PBEsol": 0.75, "LDA": 0.81, "HSE06": 0.77}, {"member": "n = 1 (Ga45Ca2NbN48)", "r²SCAN+rVV10": 0.87, "r²SCAN": 0.8, "PBEsol": 0.83, "LDA": 0.9, "HSE06": 0.84}, {"member": "n = 2 (Ga42Ca4Nb2N48)", "r²SCAN+rVV10": 1.01, "r²SCAN": 0.94, "PBEsol": 0.97, "LDA": 1.05, "HSE06": 0.96}, {"member": "n = 4 (Ga36Ca8Nb4N48)", "r²SCAN+rVV10": 1.08, "r²SCAN": 0.98, "PBEsol": 1.07, "LDA": 1.19, "HSE06": 0.96}, {"member": "n = 6 (Ga30Ca12Nb6N48)", "r²SCAN+rVV10": 0.27, "r²SCAN": -0.07, "PBEsol": 0.44, "LDA": 0.61, "HSE06": -0.12}, {"member": "n = 8 (Ga24Ca16Nb8N48)", "r²SCAN+rVV10": 1.24, "r²SCAN": 0.51, "PBEsol": 1.11, "LDA": 1.88, "HSE06": 0.11}], "agreement": {"margin": 0.015, "all methods": {"on_each_member's_sign": {"agree": 5, "disagree": 1}, "on_each_pair's_order": {"agree": 10, "disagree": 4, "too_close_to_tell": 1}}, "r²SCAN against r²SCAN+rVV10": {"on_each_member's_sign": {"agree": 5, "disagree": 1}, "on_each_pair's_order": {"agree": 11, "disagree": 4}, "mean_difference": -0.228, "mean_absolute_difference_as_percent_of_the_mean_size": 26.0, "mean_absolute_difference_in_changes_between_members_as_percent_of_their_mean_size": 71.5}, "PBEsol against r²SCAN+rVV10": {"on_each_member's_sign": {"agree": 6, "disagree": 0}, "on_each_pair's_order": {"agree": 15, "disagree": 0}, "mean_difference": -0.015, "mean_absolute_difference_as_percent_of_the_mean_size": 8.2, "mean_absolute_difference_in_changes_between_members_as_percent_of_their_mean_size": 27.1}, "LDA against r²SCAN+rVV10": {"on_each_member's_sign": {"agree": 6, "disagree": 0}, "on_each_pair's_order": {"agree": 15, "disagree": 0}, "mean_difference": 0.197, "mean_absolute_difference_as_percent_of_the_mean_size": 22.4, "mean_absolute_difference_in_changes_between_members_as_percent_of_their_mean_size": 70.0}, "HSE06 against r²SCAN+rVV10": {"on_each_member's_sign": {"agree": 5, "disagree": 1}, "on_each_pair's_order": {"agree": 10, "disagree": 4, "too_close_to_tell": 1}, "mean_difference": -0.29, "mean_absolute_difference_as_percent_of_the_mean_size": 33.1, "mean_absolute_difference_in_changes_between_members_as_percent_of_their_mean_size": 114.3}}}, {"quantity": "the wurtzite phase's d33 with its plane clamped, in pm/V", "methods_and_checks": ["DFT, for one domain at 0 K, from structures that the learned potential PET-MAD proposed. Each functional has its own relaxations. This quantity wasn't checked against measurements in GaN."], "members": [{"member": "n = 0 (Ga48N48)", "r²SCAN+rVV10": 1.96, "r²SCAN": 1.82, "PBEsol": 1.96, "LDA": 1.98, "HSE06": 1.92}, {"member": "n = 1 (Ga45Ca2NbN48)", "r²SCAN+rVV10": 2.44, "r²SCAN": 2.28, "PBEsol": 2.47, "LDA": 2.51, "HSE06": 2.36}, {"member": "n = 2 (Ga42Ca4Nb2N48)", "r²SCAN+rVV10": 3.25, "r²SCAN": 3.04, "PBEsol": 3.3, "LDA": 3.36, "HSE06": 3.07}, {"member": "n = 4 (Ga36Ca8Nb4N48)", "r²SCAN+rVV10": 4.31, "r²SCAN": 3.94, "PBEsol": 4.53, "LDA": 4.75, "HSE06": 3.78}, {"member": "n = 6 (Ga30Ca12Nb6N48)", "r²SCAN+rVV10": 1.75, "r²SCAN": -0.5, "PBEsol": 2.82, "LDA": 3.76, "HSE06": -0.83}, {"member": "n = 8 (Ga24Ca16Nb8N48)", "note": "Its own record lists a doubt. The wurtzite phase's softest strain has a modulus of 8 GPa in r²SCAN+rVV10, 24 GPa in r²SCAN, 31 GPa in PBEsol, 39 GPa in LDA and 27 GPa in HSE06, so the constants d that involve it are uncertain.", "r²SCAN+rVV10": 12.82, "r²SCAN": 5.17, "PBEsol": 10.86, "LDA": 14.56, "HSE06": 1.11}], "agreement": {"margin": 0.05, "all methods": {"on_each_member's_sign": {"agree": 5, "disagree": 1}, "on_each_pair's_order": {"agree": 8, "disagree": 7}}, "r²SCAN against r²SCAN+rVV10": {"on_each_member's_sign": {"agree": 5, "disagree": 1}, "on_each_pair's_order": {"agree": 15, "disagree": 0}, "mean_difference": -1.8, "mean_absolute_difference_as_percent_of_the_mean_size": 40.6, "mean_absolute_difference_in_changes_between_members_as_percent_of_their_mean_size": 69.6}, "PBEsol against r²SCAN+rVV10": {"on_each_member's_sign": {"agree": 6, "disagree": 0}, "on_each_pair's_order": {"agree": 13, "disagree": 2}, "mean_difference": -0.0983, "mean_absolute_difference_as_percent_of_the_mean_size": 12.6, "mean_absolute_difference_in_changes_between_members_as_percent_of_their_mean_size": 25.0}, "LDA against r²SCAN+rVV10": {"on_each_member's_sign": {"agree": 6, "disagree": 0}, "on_each_pair's_order": {"agree": 12, "disagree": 3}, "mean_difference": 0.732, "mean_absolute_difference_as_percent_of_the_mean_size": 16.5, "mean_absolute_difference_in_changes_between_members_as_percent_of_their_mean_size": 24.2}, "HSE06 against r²SCAN+rVV10": {"on_each_member's_sign": {"agree": 5, "disagree": 1}, "on_each_pair's_order": {"agree": 11, "disagree": 4}, "mean_difference": -2.52, "mean_absolute_difference_as_percent_of_the_mean_size": 57.0, "mean_absolute_difference_in_changes_between_members_as_percent_of_their_mean_size": 104.7}}}, {"quantity": "the wurtzite phase's thickness coupling kt², in %", "methods_and_checks": ["DFT, for one domain at 0 K, from structures that the learned potential PET-MAD proposed. Each functional has its own relaxations. This quantity wasn't checked against measurements in GaN."], "members": [{"member": "n = 0 (Ga48N48)", "r²SCAN+rVV10": 1.6, "r²SCAN": 1.4, "PBEsol": 1.5, "LDA": 1.7, "HSE06": 1.6}, {"member": "n = 1 (Ga45Ca2NbN48)", "r²SCAN+rVV10": 2.1, "r²SCAN": 1.8, "PBEsol": 1.9, "LDA": 2.2, "HSE06": 2.0}, {"member": "n = 2 (Ga42Ca4Nb2N48)", "r²SCAN+rVV10": 3.1, "r²SCAN": 2.7, "PBEsol": 2.9, "LDA": 3.3, "HSE06": 2.9}, {"member": "n = 4 (Ga36Ca8Nb4N48)", "r²SCAN+rVV10": 3.9, "r²SCAN": 3.2, "PBEsol": 3.8, "LDA": 4.6, "HSE06": 3.1}, {"member": "n = 6 (Ga30Ca12Nb6N48)", "r²SCAN+rVV10": 0.4, "r²SCAN": 0.0, "PBEsol": 0.9, "LDA": 1.7, "HSE06": 0.1}, {"member": "n = 8 (Ga24Ca16Nb8N48)", "r²SCAN+rVV10": 10.6, "r²SCAN": 1.7, "PBEsol": 7.7, "LDA": 16.2, "HSE06": 0.1}], "agreement": {"margin": 0.15, "all methods": {"on_each_member's_sign": {"agree": 4, "disagree": 0, "too_close_to_tell": 2}, "on_each_pair's_order": {"agree": 9, "disagree": 4, "too_close_to_tell": 2}}, "r²SCAN against r²SCAN+rVV10": {"on_each_member's_sign": {"agree": 5, "disagree": 0, "too_close_to_tell": 1}, "on_each_pair's_order": {"agree": 12, "disagree": 2, "too_close_to_tell": 1}, "mean_difference": -1.82, "mean_absolute_difference_as_percent_of_the_mean_size": 50.2, "mean_absolute_difference_in_changes_between_members_as_percent_of_their_mean_size": 75.9}, "PBEsol against r²SCAN+rVV10": {"on_each_member's_sign": {"agree": 6, "disagree": 0}, "on_each_pair's_order": {"agree": 15, "disagree": 0}, "mean_difference": -0.5, "mean_absolute_difference_as_percent_of_the_mean_size": 18.4, "mean_absolute_difference_in_changes_between_members_as_percent_of_their_mean_size": 29.5}, "LDA against r²SCAN+rVV10": {"on_each_member's_sign": {"agree": 6, "disagree": 0}, "on_each_pair's_order": {"agree": 14, "disagree": 0, "too_close_to_tell": 1}, "mean_difference": 1.33, "mean_absolute_difference_as_percent_of_the_mean_size": 36.9, "mean_absolute_difference_in_changes_between_members_as_percent_of_their_mean_size": 53.7}, "HSE06 against r²SCAN+rVV10": {"on_each_member's_sign": {"agree": 4, "disagree": 0, "too_close_to_tell": 2}, "on_each_pair's_order": {"agree": 10, "disagree": 4, "too_close_to_tell": 1}, "mean_difference": -1.98, "mean_absolute_difference_as_percent_of_the_mean_size": 54.8, "mean_absolute_difference_in_changes_between_members_as_percent_of_their_mean_size": 92.9}}}, {"quantity": "the wurtzite phase's C33, in GPa", "methods_and_checks": ["DFT, for one domain at 0 K, from structures that the learned potential PET-MAD proposed. Each functional has its own relaxations. Against measurements, the stiffness of stress-free cells in r²SCAN+rVV10 had errors of −2 to +5% (5 values) in GaN."], "members": [{"member": "n = 0 (Ga48N48)", "r²SCAN+rVV10": 404.0, "r²SCAN": 399.0, "PBEsol": 382.0, "LDA": 409.0, "HSE06": 401.0}, {"member": "n = 1 (Ga45Ca2NbN48)", "r²SCAN+rVV10": 355.0, "r²SCAN": 352.0, "PBEsol": 336.0, "LDA": 359.0, "HSE06": 355.0}, {"member": "n = 2 (Ga42Ca4Nb2N48)", "r²SCAN+rVV10": 311.0, "r²SCAN": 309.0, "PBEsol": 295.0, "LDA": 314.0, "HSE06": 313.0}, {"member": "n = 4 (Ga36Ca8Nb4N48)", "r²SCAN+rVV10": 250.0, "r²SCAN": 249.0, "PBEsol": 236.0, "LDA": 250.0, "HSE06": 253.0}, {"member": "n = 6 (Ga30Ca12Nb6N48)", "r²SCAN+rVV10": 156.0, "r²SCAN": 146.0, "PBEsol": 157.0, "LDA": 163.0, "HSE06": 142.0}, {"member": "n = 8 (Ga24Ca16Nb8N48)", "r²SCAN+rVV10": 97.0, "r²SCAN": 99.0, "PBEsol": 102.0, "LDA": 129.0, "HSE06": 98.0}], "agreement": {"margin": 1.5, "all methods": {"on_each_member's_sign": {"agree": 6, "disagree": 0}, "on_each_pair's_order": {"agree": 15, "disagree": 0}}, "r²SCAN against r²SCAN+rVV10": {"on_each_member's_sign": {"agree": 6, "disagree": 0}, "on_each_pair's_order": {"agree": 15, "disagree": 0}, "mean_difference": -3.17, "mean_absolute_difference_as_percent_of_the_mean_size": 1.5, "mean_absolute_difference_in_changes_between_members_as_percent_of_their_mean_size": 3.3}, "PBEsol against r²SCAN+rVV10": {"on_each_member's_sign": {"agree": 6, "disagree": 0}, "on_each_pair's_order": {"agree": 15, "disagree": 0}, "mean_difference": -10.8, "mean_absolute_difference_as_percent_of_the_mean_size": 4.9, "mean_absolute_difference_in_changes_between_members_as_percent_of_their_mean_size": 9.0}, "LDA against r²SCAN+rVV10": {"on_each_member's_sign": {"agree": 6, "disagree": 0}, "on_each_pair's_order": {"agree": 15, "disagree": 0}, "mean_difference": 8.5, "mean_absolute_difference_as_percent_of_the_mean_size": 3.2, "mean_absolute_difference_in_changes_between_members_as_percent_of_their_mean_size": 7.9}, "HSE06 against r²SCAN+rVV10": {"on_each_member's_sign": {"agree": 6, "disagree": 0}, "on_each_pair's_order": {"agree": 15, "disagree": 0}, "mean_difference": -1.83, "mean_absolute_difference_as_percent_of_the_mean_size": 1.5, "mean_absolute_difference_in_changes_between_members_as_percent_of_their_mean_size": 4.6}}}]}